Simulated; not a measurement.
{"formula": "Na2CrF8", "space_group": "C2/m", "property": "effective masses", "method": {"name": "r²SCAN without spin–orbit coupling or phonons, as the bare bands' conductivity masses, averaged over each edge's carriers at 300 K", "program": "The DFT code and BoltzTraP2 26.3.1"}, "notes": ["A carrier's mass is the harmonic mean over directions.", "The distance to the next band is the least at one k-point, among the states within 0.1 eV of the edge.", "A density-of-states mass is that of one band with both spins which would hold as many carriers.", "The moments are held in their order, which a real crystal may have lost at 300 K. Another order, even of nearly the same energy, can halve or double a heavy mass.", "Values are capped at 50 mₑ. A heavier mass is only rough, and the interpolation's noise can make it far too light.", "Coordinates of k are in the reciprocal axes of the conventional cell.", "The remaining notes are on the crystal's structure and ground state.", "r²SCAN can choose the wrong magnetic order, or give one to a crystal that really has none."], "caution": "Some of these results are doubtful; see the notes after them.", "structure": {"cell": {"a": 9.566, "b": 7.096, "c": 4.623, "beta": 113.71}, "sites": [["Na", "4i", 0.3327, 0, 0.667], ["Cr", "2a", 0, 0, 0], ["F", "4i", 0.116, 0, 0.793], ["F", "4i", 0.4211, 0, 0.2792], ["F", "8j", 0.12, 0.1759, 0.2561]], "relaxed_in": "r²SCAN", "starting_structure": "a calculated one from the Alexandria database"}, "values": {"electron_mass_mₑ": 14, "electron_masses_by_direction_mₑ": {"along c": 6.0, "normal to the bc plane": 36, "along b": 49}, "electron_density_of_states_mass_mₑ": 15, "effective_density_of_conduction_states_at_300_K_per_cm3": 1.5e+21, "conduction_bottom_at": "zone-boundary point k = (0.5, 0.5, −0.5)", "distance_to_the_next_conduction_band_of_its_spin_eV": 0.0, "distance_to_the_conduction_bottom_of_the_other_spin_eV": 0.8, "hole_mass_mₑ": 20, "hole_masses_by_direction_mₑ": {"along b": 10, "at 2° from c": 22, "at 2° from the normal to the bc plane": "over 50"}, "hole_density_of_states_mass_mₑ": 15, "effective_density_of_valence_states_at_300_K_per_cm3": 1.4e+21, "valence_top_at": "zone-boundary point k = (0.5, 0.5, −0.5)", "distance_to_the_next_valence_band_of_its_spin_eV": 0.17, "distance_to_the_valence_top_of_the_other_spin_eV": 0.73}, "ground_state": {"method": "r²SCAN", "program": "dft", "energy_above_hull_meV_per_atom": 25, "magnetic_order": "ferrimagnetic", "kind_of_order_is_decided_in_this_method": false}, "notes_on_the_results": {"notes": ["Holes, whose edge lies at the zone-boundary point k = (0.5, 0.5, −0.5): 10.4 mₑ along b, 21.7 at 2° from c and 180 at 2° from the normal to the bc plane, with a harmonic mean of 20.3. Their density-of-states mass, that of one band with both spins which would hold as many carriers as all their valleys do, is 14.6 mₑ. At the edge's own wavevector, the next band of its spin lies 0.40 eV lower. Among the states within 0.1 eV of the edge, that vertical distance falls to about 0.17 eV. The other spin's edge lies about 0.73 eV lower.", "HSE06 puts the conduction bottom at zone-boundary point k = (0, 0, 0.5), so the electrons' masses may differ from these.", "HSE06 puts the valence top at zone-boundary point k = (0, 0, 0.5), so the holes' masses may differ from these.", "The gap of these bands, 0.64 eV, is well under HSE06's, 2.34, but HSE06 can overstate the gaps of such compounds, so either may be the nearer.", "The remaining notes are on the crystal's structure and ground state.", "The magnetic order is undecided, since the lowest states are too close to rank with confidence.", "Without a U, the gap in r²SCAN of a compound with moments on an open d shell can be several times too narrow."], "on_the_method": {"known_error": "We have no test on magnets or on bands as narrow as its electrons' and holes', whose masses depend strongly on the functional, and whose real carriers often hop as small polarons."}}, "run_times": {"this_property": ["r²SCAN single point with band energies, 5 runs (11 atoms, 288 k-points, spin-polarised): from 43 s (bands at 2 k-points) to 93 s (bands at 320 k-points) on 4 vCPUs (Intel Xeon), summing to 6.2 min.", "BoltzTraP2, band interpolation and Boltzmann transport (11 atoms, 4 bands, 379 irreducible k-points): 6 s on 4 vCPUs (Intel Xeon).", "Together these used 25 vCPU-minutes."]}}